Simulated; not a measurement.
{"formula": "Rb4Au7Sn2", "space_group": "R-3m", "property": "surface energy and work function", "of": {"face": "(0 0 0 1)", "termination": "Rb, with Sn at 0.84 Å beneath it as cut"}, "method": {"name": "r²SCAN on a slab", "program": "dft", "known_error": "In our r²SCAN tests, work functions were 0.2 eV too low on average and up to 0.7 (37 faces of 16 crystals), and five elements' mean surface energies within 21% of measurement; compounds' are untested."}, "notes": ["The surface stress is rough: in our test on one face of a metal, it went from 0.8 to 1.9 N/m with the mesh and the thickness.", "The cut breaks 14.8 Rb–Au (3.61 Å), 7.4 Rb–Rb (4.14 Å) and 2.5 Sn–Sn (2.91 Å) bonds per nm², for the two new faces together.", "The slab is bare and stoichiometric. A learned potential (PET-OMat) chose its cut and starting positions, from which r²SCAN relaxed it. A reconstruction may have been missed, and no other thickness was tried.", "The values leave out spin–orbit coupling."], "caution": "Some of these results are doubtful; see the notes after them.", "structure": {"cell": {"a": 6.851, "c": 29.184}, "sites": [["Rb", "6c", 0, 0, 0.1877], ["Rb", "6c", 0, 0, 0.3157], ["Au", "3a", 0, 0, 0], ["Au", "18h", 0.1355, 0.8645, 0.077], ["Sn", "6c", 0, 0, 0.4502]], "relaxed_in": "r²SCAN", "starting_structure": "a measured one from the Crystallography Open Database", "slab": {"atoms": 26, "thickness_A": 19.5, "surface_cell": {"a": 6.85, "b": 6.85, "gamma": 120.0}}}, "values": {"surface_energy_J_per_m2": 0.27, "work_function_eV": 2.64, "tensile_surface_stress_averaged_over_directions_N_per_m": 0.8, "outer_atoms_move_out_from_slab_middle_A": {"Rb": -0.03}}, "ground_state": {"method": "r²SCAN", "program": "dft", "energy_above_hull_meV_per_atom": 0, "magnetic_order": "none"}, "notes_on_the_results": {"notes": ["The atoms of so soft a crystal can stay where the learned potential left them, with forces under the limit, so the outer atoms' moves are unsure."]}, "run_times": {"this_property": ["The learned potential PET-OMat, first guess at the structure, which DFT may not use (13 atoms): 11 s on 4 vCPUs (Intel Xeon).", "The learned potential PET-OMat, screening and relaxations of candidate slabs, 3 runs (at most 112 atoms): from 54 s (1 face) to 9.9 min (13 faces) on 16 vCPUs (AMD EPYC), summing to 12 min.", "r²SCAN relaxation in a fixed cell, 4 runs (cell with vacuum): from 20 s (26 atoms, 36 k-points, 5 steps) to 4.3 min (52 atoms, 12 k-points, 11 steps) on 16 vCPUs (AMD EPYC), summing to 8.8 min.", "r²SCAN single point, 8 runs: from 16 s (26 atoms, 64 k-points, cell with vacuum) to 2.4 min (52 atoms, 24 k-points, cell with vacuum) on 16 vCPUs (AMD EPYC), summing to 9.1 min.", "Together these used 8.1 vCPU-hours.", "These runs were for 4 cuts of its faces together."]}}